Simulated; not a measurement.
{"formula": "Rb2LiPbF6", "space_group": "R-3m", "property": "effective masses", "method": {"name": "r²SCAN without spin–orbit coupling or phonons, as the bare bands' conductivity masses, averaged over each edge's carriers at 300 K", "program": "The DFT code and BoltzTraP2 26.3.1", "known_error": "We have no test on bands as narrow as its holes', whose masses depend strongly on the functional, and whose real carriers often hop as small polarons, while in our tests the electrons' masses of 12 semiconductors were 8% off HSE06's."}, "notes": ["A carrier's mass is the harmonic mean over directions.", "The distance to the next band is the least at one k-point, among the states within 0.1 eV of the edge.", "A density-of-states mass gives the effective density of states at 300 K, and can lie under the conductivity mass where a band isn't parabolic.", "Values are capped at 50 mₑ. A heavier mass is only rough, and the interpolation's noise can make it far too light.", "Coordinates of k are in the reciprocal axes of the conventional cell.", "The remaining notes are on the crystal's structure and ground state.", "The gap of a halide in r²SCAN is typically 25 to 35% too narrow, by our tests."], "values": {"electron_mass_mₑ": 2.5, "electron_masses_by_direction_mₑ": {"in the ab plane": 1.6, "along c": "over 50"}, "electron_density_of_states_mass_mₑ": 2.9, "effective_density_of_conduction_states_at_300_K_per_cm3": 1.2e+20, "conduction_bottom_at": "zone-boundary point k = (0, 0, 1.5)", "distance_to_the_next_conduction_band_eV": 3.84, "hole_mass_mₑ": 34, "hole_masses_by_direction_mₑ": {"in the ab plane": 23, "along c": "over 50"}, "hole_density_of_states_mass_mₑ": 21, "effective_density_of_valence_states_at_300_K_per_cm3": 2.4e+21, "valence_top_at": "near k = (0.33, 0.33, 0)", "distance_to_the_next_valence_band_eV": 1.66}, "structure": {"cell": {"a": 6.143, "c": 32.474}, "sites": [["Rb", "6c", 0, 0, 0.1188], ["Rb", "6c", 0, 0, 0.2728], ["Li", "6c", 0, 0, 0.3937], ["Pb", "3a", 0, 0, 0], ["Pb", "3b", 0, 0, 0.5], ["F", "18h", 0.1638, 0.8362, 0.6168], ["F", "18h", 0.1607, 0.8393, 0.4638]], "relaxed_in": "r²SCAN", "starting_structure": "a calculated one from the Open Quantum Materials Database"}, "ground_state": {"method": "r²SCAN", "program": "dft", "energy_above_hull_meV_per_atom": 43, "magnetic_order": "none"}, "notes_on_the_results": {"notes": ["Electrons, whose edge lies at the zone-boundary point k = (0, 0, 1.5): 1.64 mₑ in the ab plane and 130 along c, with a harmonic mean of 2.45. Their density-of-states mass, with all bands and valleys, is 2.90 mₑ. At the edge's own wavevector, the next band lies 4.30 eV higher. Among the states within 0.1 eV of the edge, that vertical distance falls to about 3.84 eV.", "Holes, whose edge lies at a point near k = (0.33, 0.33, 0): 23.4 mₑ in the ab plane and 430 along c, with a harmonic mean of 34.2. Their density-of-states mass, with all bands and valleys, is 20.9 mₑ. At the edge's own wavevector, the next band lies 1.99 eV lower. Among the states within 0.1 eV of the edge, that vertical distance falls to about 1.66 eV."]}, "run_times": {"this_property": ["r²SCAN single point with band energies, 4 runs (20 atoms, 32 k-points): from 4 s (bands at 28 k-points) to 69 s (bands at 320 k-points) on 16 vCPUs, summing to 96 s.", "BoltzTraP2, band interpolation and Boltzmann transport (20 atoms, 2 bands, 63 irreducible k-points): 2 s on 4 vCPUs (AMD EPYC).", "Together these used 26 vCPU-minutes."]}}